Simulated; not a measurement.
{"formula": "Sr4Al6O12S", "space_group": "I-43m", "property": "surface energy and band edges", "of": {"face": "(1 1 1)", "terminations": ["3 Sr, with S at 0.99 Å beneath it as cut", "Al6O3, with 3 O at 0.57 Å beneath it as cut"]}, "method": {"name": "r²SCAN on a slab", "program": "dft"}, "notes": ["The cut breaks 8.1 Sr–O (2.47 to 3.07 Å), 4.0 Al–O (1.75 Å) and 0.7 Sr–S (2.97 Å) bonds per nm², for the two new faces together.", "The slab's two sides differ, so its energy and stress are their means, and any pair of numbers is in the order of the terminations.", "The slab is bare and stoichiometric. A learned potential (PET-OMat) chose its cut.", "The remaining notes are on the crystal's structure and ground state.", "The gap in r²SCAN is typically 20 to 30% too narrow, by our tests."], "caution": "Some of these results are doubtful; see the notes after them.", "values": {"mean_surface_energy_J_per_m2": null, "ionisation_energy_eV": null, "electron_affinity_eV": null}, "structure": {"cell": {"a": 9.273}, "sites": [["Sr", "8c", 0.1848, 0.1848, 0.1848], ["Al", "12d", 0.25, 0.5, 0], ["O", "24g", 0.1521, 0.1521, 0.4474], ["S", "2a", 0, 0, 0]], "relaxed_in": "r²SCAN", "starting_structure": "a calculated one from the Materials Project", "slab": {"atoms": 138, "thickness_A": 16.1, "surface_cell": {"a": 13.11, "b": 13.11, "gamma": 60.0}}}, "ground_state": {"method": "r²SCAN", "program": "dft", "energy_above_hull_meV_per_atom": 9, "magnetic_order": "none"}, "notes_on_the_results": {"notes": ["As cut, the slab has an electric field inside, from a polar cut or from charge that passes between its sides, and it wasn't relaxed. Another termination of this face needn't have one. Such a field tilts a slab's levels, and makes its energy depend on its thickness. So its figures are unreliable, and none is given as a value."], "on_the_method": {"known_error": "None applies, since it gives no value."}}, "run_times": {"this_property": ["The learned potential PET-OMat, first guess at the structure, which DFT may not use (23 atoms): 11 s on 4 vCPUs (AMD EPYC).", "The learned potential PET-OMat, screening and relaxations of candidate slabs, 6 runs: from 83 s (at most 128 atoms, 1 face) to 7.5 min (at most 200 atoms, 1 face) on 16 vCPUs, summing to 19 min.", "r²SCAN single point, 22 runs: from 11 s (23 atoms, 36 k-points) to 9.5 min (138 atoms, 24 k-points, cell with vacuum) on 16 vCPUs (AMD EPYC), summing to 54 min.", "r²SCAN single point, 3 runs (23 atoms): from 18 s to 37 s (both of those: 54 k-points) on 4 vCPUs (AMD EPYC), summing to 79 s.", "r²SCAN relaxation in a fixed cell (69 atoms, 4 k-points, cell with vacuum, 21 steps): 2.5 min on 16 vCPUs (AMD EPYC).", "r²SCAN single point with band energies (23 atoms, 3×3×3 k-mesh, bands at 1 k-point): 12 s on 4 vCPUs (AMD EPYC).", "HSE06 single point with band energies (23 atoms, 3×3×3 k-mesh, bands at 1 k-point): 35 s on 16 vCPUs (AMD EPYC).", "Together these used 20 vCPU-hours.", "These runs were for 8 cuts of its faces together."]}}